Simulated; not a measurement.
{"formula": "GaP", "crystal": "GaP", "space_group": "F-43m", "property": "how much a point defect lowers the lattice thermal conductivity", "of": {"defect": "Ta on Ga's site", "site": "4a (0, 0, 0)", "charge": 0, "unpaired_electrons": 2, "guest's_distance_from_that_site_in_r²SCAN_Å": 0.0, "masses_amu": {"Ta": 180.9, "Ga": 69.7}, "1e20_per_cm3_as_percent_of_the_atoms": 0.2}, "series": ["Defects on Ga's site in GaP, at a charge of 0, as scatterers of heat", "Ta on Ga's site in GaP, at each charge, as a scatterer of heat", "Ta on Ga's site in different crystals, at a charge of 0, as a scatterer of heat"], "method": {"programs": "VASP 6.6.1 for the forces, phono3py 4.13 for three-phonon scattering and the Boltzmann equation, FourPhonon 1.3 for four-phonon scattering, and our own scripts for the sum over the three lowest branches, isotope scattering (by Tamura's formula), relaxations, force constants and T-matrix", "steps": ["The defect's spin and starting structure were taken from a separate search of ours in VASP, among several structures. By that search's energies in r²SCAN, set against HSE06's band edges, this is its stable charge for Fermi levels from 0.8 to 2.09 eV above the valence-band top, in a gap of 2.26 eV.", "It was relaxed in r²SCAN in supercells of 64 and 216 sites, and from r²SCAN's structure in HSE06 and in PBEsol in 64, each at that method's own lattice constants, with its spin held. Since one k-point can distort a defect in the small supercell, r²SCAN relaxed it there with 4 symmetric ones, and the force that one alone then leaves was taken out of the other two methods' relaxations. Its distances and stretching constants are given for the large supercell in r²SCAN, and for the small one in the other two. ", "In each of those, force constants were calculated for the guest and its first neighbours, and for any far-moved or spin-bearing atoms and their neighbours, by moves of ±0.02 Å, with symmetry used for equivalent atoms. In r²SCAN's small supercell that was done for the nearest 17 atoms, out to about the second neighbours, and every method takes the outer ones' part from there. HSE06 and PBEsol take the change from the small supercell to the large one from r²SCAN. Further out, to about 11 Å, the change in the force constants comes from the defect's strain and the pure crystal's third-order constants.", "Each phonon's rate of scattering is the T-matrix's, which holds to all orders for one defect in an endless crystal (after Mingo and others, 2010). It's averaged over the defect's orientations, multiplied by the concentration, and added to the phonon's other rates. A rate that is given for a frequency is a weighted mean over the phonons within about 12% of it, each scaled to it as the fourth power (or within about 20% and as the square, for the pure crystal's). So near a sharp resonance it can be far from the rate at that very frequency. Mass and bonds interfere, so their separate parts don't add up to the whole. A resonance here is a frequency at which one scattering channel's phase shift rises through an odd multiple of π/2, where that channel scatters as strongly as it can. It may be sharp or very broad, and is counted only if the shift goes on by at least 0.1π before it falls back. The shifts are found with the crystal's spectrum smoothed over about 0.2% of its highest frequency, so a resonance that needs a sharper feature of that spectrum, such as a flat band's edge, isn't counted. In 200 tests on coarser grids of frequencies and wavevectors, 96% gave the same result within 3%. In the others the lowest resonance moved by up to 60%, or was found on only one grid.", "The pure crystal was relaxed in each method, at 0 K and with no thermal expansion. HSE06's was relaxed in r²SCAN with the hybrid's change in the forces and stress added, as found in a supercell of 64 atoms.", "Its harmonic force constants come from moving each atom by ±0.02 Å, in r²SCAN in a supercell of 216 atoms. HSE06's and PBEsol's are those, plus the method's own difference from r²SCAN in 64 atoms. Each supercell has one k-point, away from Γ, and a cutoff of 420 eV. The host's Ga has its d shell in the PAW core. The dipoles' long-range part has VASP's Born charges in PBEsol, and the electronic permittivity in r²SCAN from our DFT code. It's multiplied by 1.02 in HSE06 and 0.89 in PBEsol, as fitted to their distant force constants.", "Its third- and fourth-order constants were fitted to the forces in small, randomly shaken supercells, in r²SCAN and in PBEsol. HSE06 has no fit of its own. It takes r²SCAN's, with the third order multiplied by 1.01, the ratio of the two methods' cubic forces in one shaken supercell.", "The conductivity is the lattice's alone, with three-phonon, four-phonon and natural isotope scattering, and is a mean over directions unless one is named. Relaxation times were summed over a mesh of 29,791 wavevectors, except in the three lowest branches, which our own script summed over 6,000 distinct ones that crowd towards Γ. There the three- and four-phonon rates are interpolated, with the three-phonon ones near Γ calculated on meshes two and four times as fine. For longer waves than were calculated, both are taken to fall as the square of the frequency. What the full solution of the Boltzmann equation adds to the relaxation times' result was taken from a mesh of 9,261 wavevectors, and the tunnelling between branches was added."], "known_error": "This method missed our pass mark against measurements at 300 K. For 11 impurities that give few free carriers, r²SCAN's added thermal resistivity is typically off by a factor of 1.6, either way, where the mark was 1.5. The worst three are off by 2.5 to 3, and the conductivity itself typically by 22%. Of 21 pairs of their samples that differ clearly, 15 are in the right order. A twelfth impurity gave no result. The change in the force constants is cut off beyond the nearest atoms, in every method alike. Against r²SCAN's own forces for a frozen sound wave, on ten dopants, that put the bonds' part of the scattering off by about 10% in the middle of the acoustic band, and by a typical factor of 1.5 (2.7 at worst) at the lowest frequencies tested, either way. Against published calculations of 12 defects, r²SCAN's added resistivity is within 40% for nine. For three shallow dopants it's about two to four times smaller than theirs, which we haven't explained."}, "results": {"r²SCAN": {"mean_conductivity_at_300_K_W_per_m_K": {"pure": 103, "1e17 per cm³": 102, "1e18 per cm³": 96.4, "1e19 per cm³": 71.1, "1e20 per cm³": 36.6, "1e21 per cm³": 15.1}, "defects_per_cm3_that_lower_it_by": {"a tenth": 1.8e+18, "half": 3.5e+19}, "with_1e20_defects_per_cm3": {"fall_at_300_K_percent": 64, "added_thermal_resistivity_at_300_K_m_K_per_kW": 18, "conductivity_at_300_K_with_part_of_the_scattering_W_per_m_K": {"the change of mass alone": 37.3, "the change of the bonds alone": 67.2}, "other_conductivities_W_per_m_K": {"at 200 K": {"pure": 173, "with_defects": 52.2}, "at 400 K": {"pure": 71.1, "with_defects": 28.9}, "at 600 K": {"pure": 42.1, "with_defects": 20.7}, "with boundaries that limit free paths to 20 nm, at 300 K": {"pure": 8.03, "with_defects": 6.09}, "with boundaries that limit free paths to 100 nm, at 300 K": {"pure": 22.3, "with_defects": 12.4}, "with boundaries that limit free paths to 1000 nm, at 300 K": {"pure": 58.9, "with_defects": 21.8}}, "below_which_half_of_the_heat_is_carried_by_relaxation_times_at_300_K": {"frequency_THz": {"pure": 2.1}, "free_path_nm": {"pure": 770}}, "mean_scattering_rates_of_phonons_at_300_K_per_ns": {"0.5 THz": {"by_the_defects": 0.032, "by_their_mass_alone": 0.025, "by_their_bonds_alone": 0.0082, "in_the_pure_crystal": 0.77}, "1 THz": {"by_the_defects": 0.64, "by_their_mass_alone": 0.56, "by_their_bonds_alone": 0.14, "in_the_pure_crystal": 5.0}, "1.5 THz": {"by_the_defects": 5.3, "by_their_mass_alone": 6.0, "by_their_bonds_alone": 0.87, "in_the_pure_crystal": 3.6}, "2 THz": {"by_the_defects": 53, "by_their_mass_alone": 85, "by_their_bonds_alone": 3.7, "in_the_pure_crystal": 3.9}, "3 THz": {"by_the_defects": 63, "by_their_mass_alone": 41, "by_their_bonds_alone": 25, "in_the_pure_crystal": 28}, "4 THz": {"by_the_defects": 39, "by_their_mass_alone": 30, "by_their_bonds_alone": 15, "in_the_pure_crystal": 160}}}, "lowest_resonance": "none up to 4.2 THz, below which over 90% of the pure crystal's heat is carried", "the_guest's_neighbours": [{"to": "4 P", "distance_Å": 2.42, "stretching_constant_eV_per_Å2": 10.1}], "Ga's_neighbours_in_the_pure_crystal": [{"to": "4 P", "distance_Å": 2.37, "stretching_constant_eV_per_Å2": 6.4}], "principal_stiffnesses_against_moving_that_atom_alone_eV_per_Å2": {"Ta": [17.7, 17.7, 17.7], "Ga in the pure crystal": [10.9, 10.9, 10.9]}}, "HSE06": {"mean_conductivity_at_300_K_W_per_m_K": {"pure": 113, "1e17 per cm³": 112, "1e18 per cm³": 104, "1e19 per cm³": 74.2, "1e20 per cm³": 38.1, "1e21 per cm³": 15.7}, "defects_per_cm3_that_lower_it_by": {"a tenth": 1.3e+18, "half": 2.9e+19}, "with_1e20_defects_per_cm3": {"fall_at_300_K_percent": 66, "added_thermal_resistivity_at_300_K_m_K_per_kW": 17, "conductivity_at_300_K_with_part_of_the_scattering_W_per_m_K": {"the change of mass alone": 39.9, "the change of the bonds alone": 69.2}, "other_conductivities_W_per_m_K": {"at 200 K": {"pure": 189, "with_defects": 54.3}, "at 400 K": {"pure": 78.3, "with_defects": 30.2}, "at 600 K": {"pure": 46.7, "with_defects": 21.7}, "with boundaries that limit free paths to 20 nm, at 300 K": {"pure": 8.41, "with_defects": 6.29}, "with boundaries that limit free paths to 100 nm, at 300 K": {"pure": 23.6, "with_defects": 12.8}, "with boundaries that limit free paths to 1000 nm, at 300 K": {"pure": 63.2, "with_defects": 22.4}}, "below_which_half_of_the_heat_is_carried_by_relaxation_times_at_300_K": {"frequency_THz": {"pure": 2.1}, "free_path_nm": {"pure": 840}}, "mean_scattering_rates_of_phonons_at_300_K_per_ns": {"0.5 THz": {"by_the_defects": 0.032, "by_their_mass_alone": 0.024, "by_their_bonds_alone": 0.0088, "in_the_pure_crystal": 0.75}, "1 THz": {"by_the_defects": 0.66, "by_their_mass_alone": 0.54, "by_their_bonds_alone": 0.16, "in_the_pure_crystal": 4.4}, "1.5 THz": {"by_the_defects": 5.9, "by_their_mass_alone": 5.6, "by_their_bonds_alone": 0.96, "in_the_pure_crystal": 3.4}, "2 THz": {"by_the_defects": 78, "by_their_mass_alone": 79, "by_their_bonds_alone": 4.1, "in_the_pure_crystal": 3.5}, "3 THz": {"by_the_defects": 67, "by_their_mass_alone": 42, "by_their_bonds_alone": 33, "in_the_pure_crystal": 24}, "4 THz": {"by_the_defects": 41, "by_their_mass_alone": 30, "by_their_bonds_alone": 18, "in_the_pure_crystal": 120}}}, "lowest_resonance": {"frequency_THz": 2.3}, "the_guest's_neighbours": [{"to": "4 P", "distance_Å": 2.42, "stretching_constant_eV_per_Å2": 10.3}], "Ga's_neighbours_in_the_pure_crystal": [{"to": "4 P", "distance_Å": 2.37, "stretching_constant_eV_per_Å2": 6.7}], "principal_stiffnesses_against_moving_that_atom_alone_eV_per_Å2": {"Ta": [17.5, 17.5, 17.5], "Ga in the pure crystal": [11.3, 11.3, 11.3]}}, "PBEsol": {"mean_conductivity_at_300_K_W_per_m_K": {"pure": 98.3, "1e17 per cm³": 97.4, "1e18 per cm³": 91.1, "1e19 per cm³": 67.0, "1e20 per cm³": 35.2, "1e21 per cm³": 14.8}, "defects_per_cm3_that_lower_it_by": {"a tenth": 1.5e+18, "half": 3.5e+19}, "with_1e20_defects_per_cm3": {"fall_at_300_K_percent": 64, "added_thermal_resistivity_at_300_K_m_K_per_kW": 18, "conductivity_at_300_K_with_part_of_the_scattering_W_per_m_K": {"the change of mass alone": 37.7, "the change of the bonds alone": 58.2}, "other_conductivities_W_per_m_K": {"at 200 K": {"pure": 168, "with_defects": 50.1}, "at 400 K": {"pure": 66.4, "with_defects": 27.7}, "at 600 K": {"pure": 38.3, "with_defects": 19.7}, "with boundaries that limit free paths to 20 nm, at 300 K": {"pure": 8.13, "with_defects": 6.0}, "with boundaries that limit free paths to 100 nm, at 300 K": {"pure": 22.0, "with_defects": 11.9}, "with boundaries that limit free paths to 1000 nm, at 300 K": {"pure": 56.3, "with_defects": 20.5}}, "below_which_half_of_the_heat_is_carried_by_relaxation_times_at_300_K": {"frequency_THz": {"pure": 2.0}, "free_path_nm": {"pure": 760}}, "mean_scattering_rates_of_phonons_at_300_K_per_ns": {"0.5 THz": {"by_the_defects": 0.042, "by_their_mass_alone": 0.03, "by_their_bonds_alone": 0.013, "in_the_pure_crystal": 0.88}, "1 THz": {"by_the_defects": 0.89, "by_their_mass_alone": 0.73, "by_their_bonds_alone": 0.24, "in_the_pure_crystal": 3.4}, "1.5 THz": {"by_the_defects": 9.1, "by_their_mass_alone": 9.7, "by_their_bonds_alone": 1.6, "in_the_pure_crystal": 3.5}, "2 THz": {"by_the_defects": 120, "by_their_mass_alone": 120, "by_their_bonds_alone": 9.0, "in_the_pure_crystal": 5.6}, "3 THz": {"by_the_defects": 57, "by_their_mass_alone": 27, "by_their_bonds_alone": 35, "in_the_pure_crystal": 32}, "4 THz": {"by_the_defects": 47, "by_their_mass_alone": 27, "by_their_bonds_alone": 29, "in_the_pure_crystal": 110}}}, "lowest_resonance": {"frequency_THz": 2.1}, "the_guest's_neighbours": [{"to": "4 P", "distance_Å": 2.4, "stretching_constant_eV_per_Å2": 10.5}], "Ga's_neighbours_in_the_pure_crystal": [{"to": "4 P", "distance_Å": 2.37, "stretching_constant_eV_per_Å2": 6.5}], "principal_stiffnesses_against_moving_that_atom_alone_eV_per_Å2": {"Ta": [17.7, 17.7, 17.7], "Ga in the pure crystal": [10.6, 10.6, 10.6]}}}, "agreement": "At 300 K, 1e20 of these defects per cm³ lower the mean conductivity by 64% in r²SCAN, 66% in HSE06 and 64% in PBEsol. So the methods agree closely on the added resistivity, whose largest value is 1.05 times the smallest. Beside that of the Ga that it replaces, the guest's mean stiffness is 61% higher in r²SCAN, 55% higher in HSE06 and 67% higher in PBEsol. In every method the change of mass alone scatters more than that of the bonds. The lowest resonance is at 2.3 THz in HSE06 and 2.1 THz in PBEsol, but r²SCAN has none in the range that was searched.", "structure": {"host": {"cell_in_Å": {"r²SCAN": {"a": 5.467}, "HSE06": {"a": 5.463}, "PBEsol": {"a": 5.474}}, "sites_in_r²SCAN": [["Ga", "4a", 0.0, 0.0, 0.0], ["P", "4c", 0.25, 0.25, 0.25]], "starting_structure": "a measured one from the Crystallography Open Database"}, "the_guest's_place_in_r²SCAN_as_fractions_of_the_cell": [0.0, 0.0, 0.0], "nearby_atoms_in_r²SCAN_in_Å_from_the_guest_with_x_along_a_and_y_in_the_plane_of_a_and_b": [["Ta", 0.0, 0.0, 0.0], ["P", 1.4, 1.4, 1.4], ["P", -1.4, 1.4, -1.4], ["P", 1.4, -1.4, -1.4], ["P", -1.4, -1.4, 1.4], ["Ga", 2.75, 2.75, 0.0], ["Ga", 2.75, -2.75, 0.0], ["Ga", 0.0, -2.75, -2.75], ["Ga", 2.75, 0.0, -2.75], ["Ga", -2.76, -2.76, 0.0], ["Ga", -2.76, 0.0, -2.75], ["Ga", 0.0, 2.75, -2.75], ["Ga", 2.75, 0.0, 2.76], ["Ga", 0.0, -2.76, 2.76], ["Ga", -2.76, 2.75, 0.0], ["Ga", -2.76, 0.0, 2.76], ["Ga", 0.0, 2.75, 2.76]]}, "notes": {"on all the methods": ["These values are for this defect alone, spread at random, with no clusters or precipitates. The higher concentrations may be far more than the crystal can dissolve.", "Scattering by the defect's spin, or by its hopping between equivalent distortions, is left out.", "Spin–orbit coupling is left out.", "In r²SCAN, the added resistivity at 1e20 per cm³ changes by 0.16% without the finest mesh of wavevectors, by relaxation times, and by 1% if the second neighbours' own force constants come from the strain alone.", "In the small supercell, one k-point leaves a force of up to 0.12 eV/Å in r²SCAN on the structure that was relaxed with several. So the defect feels its periodic images strongly there, and the other methods' differences from r²SCAN are less sure.", "The pure crystal's own force constants and scattering rates were calculated once beforehand, in 113 core-hours, which the runs below leave out."]}, "run_times": ["r²SCAN relaxation in VASP, 2 runs (64 to 216 atoms): 516 to 849 s each on 32 vCPUs (AMD EPYC, Intel Xeon).", "r²SCAN relaxation in VASP (64 atoms): 123 s on 16 vCPUs (Intel Xeon).", "r²SCAN force constants in VASP (64 atoms): 835 s on 16 vCPUs (AMD EPYC).", "the change in the force constants, and the supercell's stability, 4 runs: 1 to 2 s each on 4 vCPUs (AMD EPYC, Intel Xeon).", "r²SCAN force constants in VASP, 2 runs (216 atoms): 1,828 to 2,148 s each on 32 vCPUs (AMD EPYC).", "the T-matrix, and the Boltzmann equation in phono3py, 3 runs: 299 to 415 s each on 16 vCPUs (AMD EPYC, Intel Xeon).", "the scattering's phase shifts, for any resonances, 3 runs: 96 to 122 s each on 16 vCPUs (AMD EPYC, Intel Xeon).", "HSE06 relaxation in VASP (64 atoms): 853 s on 16 vCPUs (AMD EPYC).", "HSE06 single point, with the orbitals' phases, in VASP (64 atoms): 405 s on 16 vCPUs (Intel Xeon).", "HSE06 force constants in VASP, 2 runs (64 atoms): 1,526 to 1,676 s each on 16 vCPUs (AMD EPYC).", "PBEsol relaxation in VASP (64 atoms): 104 s on 16 vCPUs (AMD EPYC).", "PBEsol force constants in VASP (64 atoms): 357 s on 16 vCPUs (AMD EPYC)."]}